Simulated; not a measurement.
{"formula": "C14H14Cu2I2N4", "space_group": "C2/c", "property": "electric field gradients and quadrupole couplings", "method": {"name": "r²SCAN+rVV10", "program": "dft", "known_error": "In our tests on 74 crystals, 83 quadrupole couplings of various elements lay typically 10% from the measured ones, and within 25% four times in five, though small ones can be far off."}, "notes": ["The gradients are for atoms at rest. Vzz is the tensor's principal value of largest size. A coupling is the size of eQVzz/h, for the isotope's tabulated quadrupole moment Q (Stone, IAEA, INDC(NDS)-0833, 2021). A site's number counts its element's sites in the structure's order.", "Spin–orbit coupling is left out, which can move the gradients at and beside I. In our tests it moved some heavy elements' by next to nothing, and Bi's in Bi₂Se₃ by over half.", "Our tests had no ²H, and no ¹⁴N in a molecule. Where water or a CH₃, NH₃ or NH₄ group turns, a measured coupling is an average, and can be far smaller.", "The remaining notes are on the crystal's structure and ground state.", "r²SCAN binds monovalent Cu in halides too weakly against divalent Cu and the metal, by 0.3 to 0.5 eV for each Cu atom in our tests against measurement. So it makes the real CuCl, CuBr and CuI unstable, and halides with less Cu too stable.", "r²SCAN+rVV10 puts Cu's and Ag's filled d levels too high, so such a compound's gap is typically 0.6 to 1.1 eV too narrow, and can close."], "caution": "Some of these results are doubtful; see the notes after them.", "values": {"sites": {"Cu1": {"Vzz_1e21_V_per_m2": 3.86, "asymmetry": 0.89, "Vzz_axis": "at 86° to its shortest bond (to N)", "isotope": "63Cu", "quadrupole_coupling_size_MHz": 20.5, "highest_NQR_line_MHz": 11.6}, "Cu2": {"Vzz_1e21_V_per_m2": 4.82, "asymmetry": 0.84, "Vzz_axis": "along a", "isotope": "63Cu", "quadrupole_coupling_size_MHz": 25.6, "highest_NQR_line_MHz": 14.2}, "C1": {"Vzz_1e21_V_per_m2": 3.1, "asymmetry": 0.32}, "C2": {"Vzz_1e21_V_per_m2": 3.1, "asymmetry": 0.22}, "C3": {"Vzz_1e21_V_per_m2": 2.49, "asymmetry": 0.36}, "C4": {"Vzz_1e21_V_per_m2": 2.86, "asymmetry": 0.86}, "C5": {"Vzz_1e21_V_per_m2": 3.14, "asymmetry": 0.12}, "C6": {"Vzz_1e21_V_per_m2": 3.1, "asymmetry": 0.07}, "C7": {"Vzz_1e21_V_per_m2": 2.74, "asymmetry": 0.87}, "N1": {"Vzz_1e21_V_per_m2": -7.11, "asymmetry": 0.24, "isotope": "14N", "quadrupole_coupling_size_MHz": 3.51, "highest_NQR_line_MHz": 2.84}, "N2": {"Vzz_1e21_V_per_m2": -7.14, "asymmetry": 0.29, "isotope": "14N", "quadrupole_coupling_size_MHz": 3.53, "highest_NQR_line_MHz": 2.9}, "H1": {"Vzz_1e21_V_per_m2": 2.62, "asymmetry": 0.09, "isotope": "2H", "quadrupole_coupling_size_MHz": 0.181, "highest_NQR_line_MHz": 0.14}, "H2": {"Vzz_1e21_V_per_m2": 2.63, "asymmetry": 0.07, "isotope": "2H", "quadrupole_coupling_size_MHz": 0.182, "highest_NQR_line_MHz": 0.139}, "H3": {"Vzz_1e21_V_per_m2": 2.78, "asymmetry": 0.07, "isotope": "2H", "quadrupole_coupling_size_MHz": 0.192, "highest_NQR_line_MHz": 0.147}, "H4": {"Vzz_1e21_V_per_m2": 2.77, "asymmetry": 0.06, "isotope": "2H", "quadrupole_coupling_size_MHz": 0.192, "highest_NQR_line_MHz": 0.146}, "H5": {"Vzz_1e21_V_per_m2": 2.83, "asymmetry": 0.06, "isotope": "2H", "quadrupole_coupling_size_MHz": 0.196, "highest_NQR_line_MHz": 0.15}, "H6": {"Vzz_1e21_V_per_m2": 2.67, "asymmetry": 0.03, "isotope": "2H", "quadrupole_coupling_size_MHz": 0.185, "highest_NQR_line_MHz": 0.14}, "H7": {"Vzz_1e21_V_per_m2": 2.8, "asymmetry": 0.07, "isotope": "2H", "quadrupole_coupling_size_MHz": 0.194, "highest_NQR_line_MHz": 0.149}, "I": {"Vzz_1e21_V_per_m2": 31.1, "asymmetry": 0.42, "isotope": "127I", "quadrupole_coupling_size_MHz": 518, "highest_NQR_line_MHz": 150}}}, "structure": {"cell": {"a": 9.278, "b": 13.716, "c": 13.859, "beta": 105.63}, "sites": [["Cu", "4e", 0, 0.0122, 0.25], ["Cu", "4e", 0, 0.201, 0.25], ["C", "8f", 0.0027, 0.2371, 0.9945], ["C", "8f", 0.0049, 0.319, 0.4404], ["C", "8f", 0.0507, 0.3992, 0.303], ["C", "8f", 0.071, 0.0785, 0.5725], ["C", "8f", 0.077, 0.151, 0.5044], ["C", "8f", 0.0859, 0.2451, 0.9246], ["C", "8f", 0.0923, 0.1668, 0.8633], ["N", "8f", 0.0138, 0.0842, 0.8629], ["N", "8f", 0.0301, 0.3099, 0.3544], ["H", "8f", -0.0109, 0.3916, 0.4692], ["H", "8f", 0.0299, 0.4648, 0.3425], ["H", "8f", 0.1363, 0.0123, 0.577], ["H", "8f", 0.1451, 0.1417, 0.4526], ["H", "8f", 0.1465, 0.3112, 0.9179], ["H", "8f", 0.1672, 0.4008, 0.2996], ["H", "8f", 0.1596, 0.1707, 0.8104], ["I", "8f", 0.2501, 0.1095, 0.2687]], "relaxed_in": "r²SCAN+rVV10", "starting_structure": "a measured one from the Crystallography Open Database"}, "ground_state": {"method": "r²SCAN+rVV10", "program": "dft", "energy_above_hull_meV_per_atom": 231, "magnetic_order": "none"}, "notes_on_the_results": {"notes": ["By Löwdin's projections, Cu1's d orbitals hold 9.78 electrons, and dxy + dx²−y² − (dxz + dyz)/2 − dz² is −0.03, with z along the axis of Vzz; Cu2's d orbitals hold 9.77 electrons, and dxy + dx²−y² − (dxz + dyz)/2 − dz² is +0.02, with z along the axis of Vzz. These counts move charge from anions to cations, so they compare only between sites with like neighbours, and to about 0.03 electron. A positive imbalance makes Vzz more positive, but uneven p orbitals, which aren't counted, often outweigh it.", "Where the asymmetry is near 1, Vzz's sign and axis say little.", "The remaining notes are on the crystal's structure and ground state.", "Its volume ends 5% smaller than in the measured structure from which it began. The calculation leaves out thermal and zero-point expansion."]}, "run_times": {"this_property": ["r²SCAN+rVV10 single point with electric field gradients (72 atoms, 45 k-points): 44 s on 16 vCPUs (AMD EPYC).", "r²SCAN+rVV10 single point (72 atoms, 45 k-points): 77 s on 16 vCPUs (Intel Xeon).", "Together these used 32 vCPU-minutes."]}}